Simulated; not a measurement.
{"formula": "InI2", "space_group": "Pnna", "property": "electronic permittivity and Born charges", "method": {"name": "HSE06 perturbation theory, with the ions held, on the structure from r²SCAN+rVV10", "program": "dft", "known_error": "In our tests of HSE06 on 19 crystals without moments, the electronic permittivity was typically 2% from the measured one, and at worst 35% too low."}, "notes": ["The indices and the reflectance, at normal incidence, hold well below the gap and above the vibrations, and the polarisability is by Clausius and Mossotti's relation. A single permittivity is a mean over directions, and the single index and the reflectance follow from the mean electronic permittivity. The principal indices are listed lowest first, and the birefringence is their spread.", "Tensors have x along a and y in the plane of a and b, and a Born tensor is that of the atom at its site's listed position, with a row for each direction of the field. An element's sites are numbered in the structure's order.", "The structure's stability wasn't tested in HSE06.", "The values leave out spin–orbit coupling.", "The remaining notes are on the crystal's structure and ground state.", "The gap of a halide in r²SCAN+rVV10 is typically 25 to 35% too narrow, by our tests."], "caution": "Some of these results are doubtful; see the notes after them.", "structure": {"cell": {"a": 8.396, "b": 10.852, "c": 11.119}, "sites": [["In", "4c", 0.25, 0, 0.1769], ["In", "4d", 0.6558, 0.25, 0.25], ["I", "8e", 0.01, 0.5484, 0.8184], ["I", "8e", 0.1549, 0.6969, 0.4585]], "relaxed_in": "r²SCAN+rVV10", "starting_structure": "a measured one from the Crystallography Open Database"}, "values": {"electronic_permittivity": 4.79, "refractive_index": 2.19, "principal_refractive_indices": [2.147, 2.181, 2.238], "birefringence": 0.091, "reflectance_below_the_gap": 0.139, "electronic_polarisability_Å3_per_formula_unit": 16.9, "electronic_permittivity_tensor": [[5.01, 0, 0], [0, 4.76, 0], [0, 0, 4.61]], "born_charges_e": [{"site": "In1", "mean": 2.77, "tensor": [[3.25, 0.3, 0], [0.23, 2.69, 0], [0, 0, 2.38]]}, {"site": "In2", "mean": 2.23, "tensor": [[2.49, 0, 0], [0, 2.22, 0.21], [0, 0.33, 1.99]]}, {"site": "I1", "mean": -1.3, "tensor": [[-1.78, -0.16, -0.59], [-0.26, -1.3, -0.3], [-0.58, -0.2, -0.8]]}, {"site": "I2", "mean": -1.21, "tensor": [[-1.08, 0.27, -0.43], [0.27, -1.15, -0.38], [-0.34, -0.42, -1.38]]}]}, "ground_state": {"method": "r²SCAN+rVV10", "program": "dft", "energy_above_hull_meV_per_atom": 5, "magnetic_order": "none"}, "notes_on_the_results": {"notes": ["Those differ slightly, which adds to the error of any difference between the runs, and can by itself fail a check.", "The field's k-mesh was a little too coarse. So HSE06's response is corrected by two thirds of the change that r²SCAN shows from that mesh to a converged one, since HSE06's electronic permittivity changed by about that share in our tests. Uncorrected, the mean electronic permittivity is 4.70."]}, "run_times": {"this_property": ["HSE06 single point (24 atoms, 8 k-points): 2.0 min on 16 vCPUs (Intel Xeon).", "HSE06 DFPT permittivity and Born charges with their ground state (24 atoms, 8 k-points): 8.6 h on 32 vCPUs (Intel Xeon).", "r²SCAN DFPT permittivity and Born charges with their ground state (24 atoms, 8 k-points): 9.6 min on 16 vCPUs (Intel Xeon).", "r²SCAN DFPT permittivity and Born charges with their ground state (24 atoms, 16 k-points, further k-points of its own for the field's response): 2.4 min on 16 vCPUs (Intel Xeon).", "Together these used 280 vCPU-hours."]}}